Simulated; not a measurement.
{"formula": "Sc2RuAl3", "space_group": "P6_3/mmc", "property": "dilute substitutional solute", "of": {"solute": "Ge"}, "method": {"name": "r²SCAN supercell, relaxed in a fixed cell and corrected for its strain", "program": "dft", "known_error": "In pure non-magnetic metals, plain r²SCAN missed 22 measured heats of solution by 0.13 eV on average and up to 0.5, 32 changes of volume by 0.6 Å³ and up to 3.8, with transition metals' the worst, and 18 bindings with a vacancy by 0.07 eV and up to 0.2, and all three heats at saturation were 0.3 to 0.7 eV too high; no compound was checked; no magnet was checked in this functional."}, "notes": ["One atom of Ge took the place of one of Al or Ru or Sc in a ferromagnetic supercell of 48 atoms that repeats every 10.0 Å, and the atoms were relaxed in the fixed cell. Each of three unlike sites was calculated."], "caution": "The crystal's structure or ground state is in some doubt; see the notes after the results.", "structure": {"cell": {"a": 5.281, "c": 8.528}, "sites": [["Sc", "4f", "1/3", "2/3", 0.0546], ["Ru", "2a", 0, 0, 0], ["Al", "6h", 0.8353, 0.6706, 0.25]], "relaxed_in": "r²SCAN", "starting_structure": "a calculated one from the Materials Project"}, "values": {"replaces": "Al", "heat_of_solution_from_its_element_eV": -1.02, "chemical_potential_of_the_replaced_atom_for_that_heat_from_its_element_eV": -0.85, "heat_of_solution_at_saturation_eV": 0.59, "change_of_volume_Å3_per_solute_atom": -2.1}, "ground_state": {"method": "r²SCAN", "program": "dft", "energy_above_hull_meV_per_atom": 0, "magnetic_order": "ferromagnetic", "kind_of_order_is_decided_in_this_method": false}, "notes_on_the_results": {"notes": ["Its heat of solution on Al is −1.02 eV, counted from Ge (space group Fd-3m), so dissolving it gives off heat. That is for the growth of the host that favours the solute most, with a chemical potential, counted from the element at 0 K, of −0.85 eV for Al, in equilibrium with solid Sc₂RuAl (structure by analogy). The heat would be −0.79 eV on Ru and 0.85 eV on Sc, in the growth that favours each. So those differences needn't be site preferences. The Ge prefers the site of Al to that of Ru by 0.88 eV where the host is grown poorest in Al, and the site of Al to that of Ru by 0.03 eV where it is poorest in Ru or Sc. At saturation the heat on Al is 0.59 eV, with chemical potentials, counted from the elements at 0 K, of −1.48 eV for Ge and −0.72 eV for Al, in equilibrium with solid Sc₆Ru₅Al₇ (structure by analogy), solid RuAl₂ from the Materials Project and solid Sc₅Ge₃ from the Materials Project. That heat depends on how stable solid Sc₆Ru₅Al₇ really is, for which only a predicted structure was used. The higher the heat at saturation, the less dissolves.", "With the Ge on Al, relaxing moves the nearest atoms: 4 Al by 0.01 Å outwards on average; 2 Ru by 0.02 Å inwards; 6 Sc by under 0.01 Å. The Ge ends 0.05 Å off the site, and as nearest neighbours has 2 Ru at 2.63 Å, 4 Al at 2.65 Å and 6 Sc at 3.00 to 3.12 Å. By the cell's stress and the host's bulk modulus, each atom of Ge would shrink the crystal by 2.1 Å³, or 12% of a mean atom's volume. The Ge has next to no moment. It changes the crystal's net moment by +0.18 μB.", "On Ru the Ge would change the volume by +2.5 Å³, and has 6 Al at 2.73 Å and 6 Sc at 3.11 Å. On Sc it would change the volume by −5.4 Å³, and has 3 Ru at 2.96 to 3.00 Å, 4 Sc at 3.05 to 3.20 Å and 9 Al at 3.10 to 3.17 Å.", "No site between the atoms was calculated. Each cell was relaxed again after the Ge had been pushed 0.3 Å off its place, so that no symmetry could hold it. That gained no more than 0.02 eV. A lower form may still have been missed. Zero-point motion and the entropy of vibrations are left out.", "The remaining notes are on the crystal's structure and ground state.", "The magnetic order is undecided, since the lowest states are too close to rank with confidence. DFT often gives a metal weak moments that the real one lacks, so this one's may not be real."]}, "run_times": {"this_property": ["Choice of a supercell: 2 s on 16 vCPUs (AMD EPYC).", "r²SCAN single point, 6 runs (spin-polarised): from 37 s (12 atoms, 864 k-points) to 8.8 min (48 atoms, 6×6×6 k-mesh) on 16 vCPUs, summing to 24 min.", "r²SCAN relaxation in a fixed cell, 9 runs (48 atoms, 3×3×3 k-mesh, spin-polarised): from 60 s (4 steps) to 4.6 min (6 steps) on 16 vCPUs (AMD EPYC), summing to 22 min.", "Together these used 12 vCPU-hours.", "Its runs, timed or not, include those on the perfect crystal, but not any shared ones behind its elements' energies and its competing phases."]}}